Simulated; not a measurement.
{"formula": "FeRuO4", "space_group": "P2_1/c", "property": "band gap", "method": {"name": "HSE06, without phonons or spin–orbit coupling", "program": "dft", "known_error": "In our tests on 44 magnetic insulators of 3d metals, HSE06 missed the measured gap, mostly an edge of absorption, by 0.7 eV on average, and was usually too wide."}, "notes": ["An atomic sphere holds only a third to three quarters of a 4d or 5d ion's spin.", "Coordinates of k are in the reciprocal axes of the conventional cell.", "The remaining notes are on the crystal's structure and ground state.", "r²SCAN+U can choose the wrong magnetic order, or give one to a crystal that really has none."], "caution": "Some of these results are doubtful; see the notes after them.", "structure": {"cell": {"a": 5.486, "b": 4.571, "c": 5.484, "beta": 113.27}, "sites": [["Fe", "2a", 0, 0, 0], ["Ru", "2d", 0.5, 0, 0.5], ["O", "4e", 0.1616, 0.1924, 0.3592], ["O", "4e", 0.3539, 0.7064, 0.6623]], "relaxed_in": "r²SCAN+U (U = 2.5 eV on Fe)", "starting_structure": "a calculated one from the Alexandria database"}, "values": {"band_gap_eV": 1.34, "gap_type": "indirect", "valence_top_at": "zone-boundary point k = (0, 0.5, 0)", "conduction_bottom_at": "Γ", "least_direct_gap_eV": 1.51, "least_direct_gap_at": "zone-boundary point k = (0, 0.5, 0)", "sizes_of_the_largest_moments_within_atomic_spheres_μB": {"Fe": 3.99, "Ru": 1.51, "O": 0.18}}, "ground_state": {"method": "r²SCAN+U", "program": "dft", "energy_above_hull_meV_per_atom": 0, "band_gap_eV": 0.4, "magnetic_order": "antiferromagnetic"}, "notes_on_the_results": {"notes": ["HSE06 can hold up moments and open a false gap in a compound of a 4d or 5d metal that is really a metal, as many ruthenates and molybdates are.", "The remaining notes are on the crystal's structure and ground state.", "The ground state leaves out spin–orbit coupling, which is strong on Ru, and can change or remove the moments, and with them the order and any gap."]}, "run_times": {"this_property": ["HSE06 single point with band energies (12 atoms, 75 k-points, bands at 9 k-points, spin-polarised): 37 s on 16 vCPUs (AMD EPYC)."]}}